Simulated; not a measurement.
{"formula": "Rb2B12H12", "space_group": "Fm-3", "property": "surface energy and band edges", "of": {"face": "(1 1 0)", "termination": "H (out of B2H3), with 2 H at 1.06 Å, B at 1.16 Å, B2H2 (out of B2H3) at 1.77 Å and B2H at 2.16 Å beneath it as cut"}, "method": {"name": "r²SCAN on a slab, with HSE06 for the band edges that are marked so", "program": "dft", "known_error": "In our tests on ten faces, ionisation energies were on average 0.4 eV off in HSE06 and 0.8 in r²SCAN, and up to 1.1 and 1.7 too low (MgO), and seven faces' affinities 0.3 and 0.4 eV off on average, and up to 0.9 and 1.2; the surface energy is untested."}, "notes": ["The band edges are the crystal's own, and leave out the face's states in the gap.", "The cut isn't flat, but goes round some atoms.", "The cut breaks 14.4 Rb–H (2.98 Å) bonds per nm², for the two new faces together.", "The slab is bare and stoichiometric. A learned potential (PET-OMat) chose its cut and starting positions, from which r²SCAN relaxed it, with its middle held. A reconstruction may have been missed.", "The remaining notes are on the crystal's structure and ground state.", "The gap in r²SCAN is typically 20 to 30% too narrow, by our tests."], "caution": "Some of these results are doubtful; see the notes after them.", "values": {"surface_energy_J_per_m2": 0.12, "ionisation_energy_eV": 7.58, "electron_affinity_eV": 1.56, "ionisation_energy_hse06_eV": 8.08, "electron_affinity_hse06_eV": 1.42, "gap_at_face_eV": 5.67, "filled_surface_states_above_valence_top_eV": 0.35, "tensile_surface_stress_averaged_over_directions_N_per_m": 0.0, "outer_atoms_move_out_from_slab_middle_A": {"H": -0.05}}, "structure": {"cell": {"a": 10.843}, "sites": [["Rb", "8c", 0.25, 0.25, 0.25], ["B", "48h", 0, 0.0816, 0.1326], ["H", "48h", 0, 0.1384, 0.2273]], "relaxed_in": "r²SCAN", "starting_structure": "a measured one from the Crystallography Open Database", "slab": {"atoms": 130, "thickness_A": 19.2, "surface_cell": {"a": 7.67, "b": 10.84, "gamma": 90.0}}}, "ground_state": {"method": "r²SCAN", "program": "dft", "energy_above_hull_meV_per_atom": 0, "magnetic_order": "none"}, "notes_on_the_results": {"notes": ["The face is weakly bound and r²SCAN lacks long-range dispersion forces, so its surface energy may be too low.", "The gap is wider than any in our tests, so the band edges may be off by more than in those."]}, "run_times": {"this_property": ["The learned potential PET-OMat, first guess at the structure, which DFT may not use (26 atoms): 10 s on 4 vCPUs (AMD EPYC).", "The learned potential PET-OMat, screening and relaxations of candidate slabs, 5 runs: from 9 s (at most 128 atoms) to 4.8 min (at most 200 atoms, 4 faces) on 16 vCPUs (AMD EPYC), summing to 14 min.", "r²SCAN relaxation in a fixed cell, 6 runs (cell with vacuum): from 12 s (52 atoms, 9 k-points, 4 steps) to 72 s (208 atoms, 3 k-points, 6 steps) on 16 vCPUs (AMD EPYC), summing to 3.4 min.", "r²SCAN single point, 8 runs (cell with vacuum): from 9 s (52 atoms, 9 k-points) to 80 s (208 atoms, 6 k-points) on 16 vCPUs (AMD EPYC), summing to 4.0 min.", "r²SCAN single point, 4 runs: from 10 s (26 atoms, 42 k-points) to 16 s (26 atoms, 60 k-points) on 4 vCPUs (AMD EPYC), summing to 51 s.", "r²SCAN single point with band energies, 3 runs (cell with vacuum): from 16 s (78 atoms, 9 k-points, bands at 8 k-points) to 2.6 min (208 atoms, 6 k-points, bands at 17 k-points) on 16 vCPUs (AMD EPYC), summing to 3.7 min.", "r²SCAN single point with band energies, 2 runs (26 atoms, bands at 1 k-point): 7 s (16 k-points) and 8 s (3×3×3 k-mesh) on 4 vCPUs (AMD EPYC).", "HSE06 single point with band energies (26 atoms, 16 k-points, bands at 2 k-points): 11 s on 16 vCPUs (AMD EPYC).", "HSE06 single point, 3 runs (cell with vacuum): from 19 s (52 atoms, 4 k-points) to 77 s (130 atoms, 2 k-points) on 16 vCPUs (AMD EPYC), summing to 2.7 min.", "Together these used 7.4 vCPU-hours.", "These runs were for 3 cuts of its faces together."]}}